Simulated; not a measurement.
{"subject": "A step of wet etching: the Ge–Ge bond of GeH₂(GeH₃)–GeH₃, attacked in water by water, helped by F⁻, with 3 further water molecules", "context": "The cluster is a free molecule that stands for one site of germanium, with no lattice to hold it. The etchant is met in ammonium fluoride. Clusters and etchants are crossed systematically, so this needn't be a workable etch, and one step's rate isn't a film's etch rate.", "cluster_smiles": "[GeH3][GeH2:1][GeH3:2]", "etchant_smiles": "[OH2:3].[F-]", "numbered_atoms": "1 is the centre, 2 leaves it, and 3 or an atom like it attacks. Protons on N, O, S and halogens are free to move, so the names are of the starting forms.", "total_charge": -1, "method": {"search": "A learned potential (OrbMol-v2), with a correction for the solvent that we fitted to DFT, searched at random for the complexes, intermediates and saddles, with protons passing directly or by way of the other molecules. It kept only paths on which the named etchant breaks the named bond, though a water may bind the centre too, and which leave the cluster's other bonds whole. So an attack by another of the molecules, on another bond or on a capping group may be faster. Most of that search ran on a quicker network that we taught to copy the potential, which then refined the lowest. All structures are closed shells, so no path by way of radicals, or of the solid's own electrons and holes, was searched.", "structures_and_vibrations": "B3LYP-D4 in PySCF, in a C-PCM continuum of water with SMD's radii (but at least 2 Å for metals), then converged the lowest candidates, followed each saddle downhill to both its ends by relaxations in short steps, and gave the vibrations, by differences of its forces. Its basis is def2-SVP on H to F, and def2-TZVP on heavier atoms without the main groups' f functions, with diffuse functions on N, chalcogens and halogens. Every structure, vibration and energy here is from DFT or beyond. ", "energies": "Final energies are single points by PySCF, in the def2-TZVPD basis with density fitting, in SMD's continuum of water at 25 °C, with SMD18's radii for Br and I and at least 2 Å for each metal. Elements past Kr have def2's scalar-relativistic core potentials, and there is no other relativity, no spin–orbit coupling and no counterpoise correction. The second continuum is C-PCM, with 1.2 times the van der Waals radii (1.32 Å for H, and at least 2.4 Å for metals) and no surface tensions. The values in a vacuum are on the same structures. There most ions with two or more negative charges don't bind their last electrons, which only the basis holds in. CCSD(T) is a composite estimate of its basis limit in a vacuum, with ωB97M-V's solvation energy added: Hartree–Fock in quadruple zeta, MP2's correlation extrapolated from triple and quadruple zeta (both by PySCF), and Psi4's DLPNO-CCSD(T) less its local MP2 in triple zeta, with its normal cut-offs, but for a tight one on pairs and looser ones on triples. The bases are jun-cc-pV(n+d)Z for H, B to F and Al to Cl, cc-pwCVnZ for the d block, and aug-cc-pwCVnZ less its highest diffuse shell for the heavier p block, with core potentials from Cu on. The d block's outer cores and the heavier p block's d shells are correlated, and other cores are frozen. On 14 small reactions of ours, the local approximation was 0.014 eV (0.6% of their mean size) from canonical CCSD(T) on average, and at most 0.04 eV (3%), and bound every complex a little too weakly.", "charges_and_bond_orders": "Charges, Wiberg's bond orders (both in intrinsic atomic orbitals) and frontier levels are ωB97M-V's in SMD. Atoms are numbered by their lines in that point's own structure, and angles are in degrees.", "free_energies": "A free energy adds to each method's energy the zero-point and thermal terms of a rigid rotor and harmonic oscillator, with Grimme's free-rotor entropy for soft modes, at 1 mol/L. Each state is the lowest arrangement that was found for it, with no symmetry number or entropy of conformers, so values are for one bond. Changes of conformer and of hydrogen bonds, the moves of protons away from an intermediate's centre or within the reactants' and products' complexes, and a metal's uptake of water are all taken to be fast.", "barriers_and_rates": "The barrier is the largest rise in free energy along the path, from the separate reactants, their complex, or any intermediate that is reached before that rise's top. B3LYP-D4, with estimated thermal terms, judges which minima off the path are so reached. But where such a minimum seemed deep enough to raise the barrier, and its way in lay within about 30 kJ/mol of that top, ωB97M-V at 25 °C settles it for all methods. Every method's barrier is along the path that is lowest by ωB97M-V, which needn't be its own lowest. Rates are Eyring's, with no tunnelling or recrossing. The continuum is that of pure water at 25 °C at every temperature, which is a rough stand-in for a hot or concentrated bath, and its own entropy is counted in the energy. Bringing molecules together costs a gas's entropy here, so a barrier from the separate reactants probably grows too fast with temperature, by roughly 15 kJ/mol in 100 K, and these rates give no reliable activation energy."}, "known_errors": "These calculations missed their check against measurements, in every method. On 31 measured rates of molecules in water, ωB97M-V's barriers are 13 kJ/mol (17%) off on average, which is over a hundredfold in rate. It orders 49 of 53 clearly different pairs of molecules' rates rightly, but its differences are about as far off as the measured ones are large. Against 19 etch rates of Si, Ge and their compounds, each taken as one site's barrier, it's 27 kJ/mol (30%) off, and orders only 16 of 21 clear pairs rightly, so it doesn't predict selectivities. Its 22 activation energies are 30 kJ/mol (51%) too low on average. No molecule tested an oxidation, fluoride's attack on Si, or any bond of Si or Ge but Si–O, and nothing tested HfO₂, ZrO₂, a low-k film or any III–V compound but AlN. For bonds of Ge, ωB97M-V rightly makes SiGe slower than Si in TMAH, but with a barrier 40 kJ/mol (46%) too high. That of Ge in H₂O₂ is 57 (83%) too high, which wrongly makes it slower than Si there, though it really etches far faster. Water's own path also runs in such a bath, so a barrier above water's doesn't mean that this etchant slows the step. In our own tests, three new searches in place of the one, with an earlier and less thorough way of following them up, moved 102 barriers by 4 kJ/mol (6%) on average, 13 of them by over 10, and by at most 26. Converging and vibrating the structures again in a triple-zeta basis on every atom moved 21 smaller cases' barriers by 1.2 kJ/mol (1.4%) on average, and by at most 4. The forces leave out the grid's response. Adding it, on a finer grid, moved 34 structures' free energies by 0.3 kJ/mol on average (0.4% of a typical barrier), and by at most 3.", "separate_reactants": {"about": "The zero of every level is the cluster alone at 1 mol/L, and the etchant together with its waters at 1 mol/L, each in the continuum. The etchant's waters are arranged as in a further search, for forms with fewer hydrogen bonds, whose softer vibrations lower the free energy. ", "cluster": {"centre": "Ge2", "centre's_charge": 0.15, "centre's_neighbours": [{"atoms": "Ge2–Ge3", "group": "GeH₃, which leaves", "length_ang": 2.437, "bond_order": 0.99, "charge": 0.28}, {"atoms": "Ge2–Ge1", "group": "GeH₃", "length_ang": 2.437, "bond_order": 0.99, "charge": 0.28, "angle_from_the_leaving_atom": 111}, {"atoms": "Ge2–H7", "group": "H", "length_ang": 1.546, "bond_order": 0.97, "charge": -0.08, "angle_from_the_leaving_atom": 110}, {"atoms": "Ge2–H8", "group": "H", "length_ang": 1.546, "bond_order": 0.97, "charge": -0.08, "angle_from_the_leaving_atom": 110}], "highest_filled_eV": -9.348, "lowest_empty_eV": 1.337}, "etchant_with_its_waters": {"molecules": "F⁻ + 4 H₂O", "highest_filled_eV": -11.175, "imaginary_modes_counted_as_real_per_cm": ["52i", "10i"]}}, "mechanism": "direct: no adduct of the new group was found to lie on the path", "lowest_path_found": [{"point": "the reactants' complex", "molecules": "Ge₃H₈ + F⁻ + 4 H₂O", "free_energy_at_25_C_kJ_per_mol": {"ωB97M-V": 42.9, "PBE0-D3(BJ)": 41.2, "r²SCAN-D4": 40.7, "LC-ωPBE-D3(BJ)": 43.8, "ωB97M-V in C-PCM": 51.4}, "energy_without_thermal_terms_by_ωB97M-V_kJ_per_mol": -26.8, "centre": "Ge2", "centre's_charge": 0.14, "centre's_neighbours": [{"atoms": "Ge2–Ge3", "group": "GeH₃, which leaves", "length_ang": 2.434, "bond_order": 1.0, "charge": 0.27}, {"atoms": "Ge2–Ge1", "group": "GeH₃", "length_ang": 2.435, "bond_order": 0.99, "charge": 0.27, "angle_from_the_leaving_atom": 111}, {"atoms": "Ge2–H12", "group": "H", "length_ang": 1.547, "bond_order": 0.97, "charge": -0.07, "angle_from_the_leaving_atom": 109}, {"atoms": "Ge2–H13", "group": "H", "length_ang": 1.542, "bond_order": 0.96, "charge": -0.08, "angle_from_the_leaving_atom": 110}], "imaginary_modes_counted_as_real_per_cm": ["19i"]}, {"point": "held point 1", "what": "No lower saddle was found for this part, in which Ge2–O6 forms, Ge2–Ge3 breaks and H20 moves from O6 to F5. In its place this is the structure relaxed with Ge2–Ge3 held apart, from which DFT falls to the bonded side when it's let go.", "force_left_on_that_bond_eV_per_ang": 0.08, "free_energy_at_25_C_kJ_per_mol": {"ωB97M-V": 162.9, "PBE0-D3(BJ)": 164.5, "r²SCAN-D4": 161.9, "LC-ωPBE-D3(BJ)": 180.2, "ωB97M-V in C-PCM": 150.4}, "energy_without_thermal_terms_by_ωB97M-V_kJ_per_mol": 102.7, "centre": "Ge2", "centre's_charge": 0.66, "centre's_neighbours": [{"atoms": "Ge2–Ge3", "group": "GeH₃, which leaves", "length_ang": 3.997, "bond_order": 0.04, "charge": -0.42}, {"atoms": "Ge2–Ge1", "group": "GeH₃", "length_ang": 2.44, "bond_order": 0.97, "charge": 0.24, "angle_from_the_leaving_atom": 75}, {"atoms": "Ge2–O6", "group": "OH", "length_ang": 1.862, "bond_order": 0.68, "charge": -0.81, "hydrogen_bonds_accepted": 1, "angle_from_the_leaving_atom": 178}, {"atoms": "Ge2–H12", "group": "H", "length_ang": 1.538, "bond_order": 0.95, "charge": -0.08, "angle_from_the_leaving_atom": 79}, {"atoms": "Ge2–H13", "group": "H", "length_ang": 1.535, "bond_order": 0.95, "charge": -0.09, "angle_from_the_leaving_atom": 74}], "other_imaginary_modes_counted_as_real_per_cm": ["62i", "3i"]}, {"point": "intermediate 1", "what": "an intermediate with the bond broken and a new group on the centre", "molecules": "Ge₂H₆O + GeH₃⁻ + HF + 3 H₂O", "free_energy_at_25_C_kJ_per_mol": {"ωB97M-V": 161.4, "PBE0-D3(BJ)": 157.7, "r²SCAN-D4": 152.4, "LC-ωPBE-D3(BJ)": 177.1, "ωB97M-V in C-PCM": 149.6}, "energy_without_thermal_terms_by_ωB97M-V_kJ_per_mol": 96.3, "centre": "Ge2", "centre's_charge": 0.69, "centre's_neighbours": [{"atoms": "Ge2–Ge3", "group": "GeH₃, which leaves", "length_ang": 4.196, "bond_order": 0, "charge": -0.4}, {"atoms": "Ge2–Ge1", "group": "GeH₃", "length_ang": 2.437, "bond_order": 0.96, "charge": 0.24, "angle_from_the_leaving_atom": 77}, {"atoms": "Ge2–O7", "group": "OH", "length_ang": 1.84, "bond_order": 0.72, "charge": -0.85, "hydrogen_bonds_accepted": 1, "angle_from_the_leaving_atom": 89}, {"atoms": "Ge2–H12", "group": "H", "length_ang": 1.537, "bond_order": 0.95, "charge": -0.09, "angle_from_the_leaving_atom": 47}, {"atoms": "Ge2–H13", "group": "H", "length_ang": 1.545, "bond_order": 0.94, "charge": -0.1, "angle_from_the_leaving_atom": 156}]}, {"point": "saddle 1", "what": "Between the two ends of its descents, H19 moves from O6 to Ge3 and H20 moves from F5 to O6.", "unstable_mode_per_cm": "861i", "that_mode_mostly_changes": ["O6–H19", "Ge3–H19"], "free_energy_at_25_C_kJ_per_mol": {"ωB97M-V": 168.3, "PBE0-D3(BJ)": 165.2, "r²SCAN-D4": 152.3, "LC-ωPBE-D3(BJ)": 181.1, "ωB97M-V in C-PCM": 166.2}, "energy_without_thermal_terms_by_ωB97M-V_kJ_per_mol": 109.5, "centre": "Ge2", "centre's_charge": 0.68, "centre's_neighbours": [{"atoms": "Ge2–Ge3", "group": "GeH₃, which leaves", "length_ang": 4.268, "bond_order": 0, "charge": -0.18}, {"atoms": "Ge2–Ge1", "group": "GeH₃", "length_ang": 2.435, "bond_order": 0.97, "charge": 0.27, "angle_from_the_leaving_atom": 70}, {"atoms": "Ge2–O6", "group": "OH₂", "length_ang": 1.874, "bond_order": 0.64, "charge": -0.73, "hydrogen_bonds_accepted": 1, "angle_from_the_leaving_atom": 41}, {"atoms": "Ge2–H12", "group": "H", "length_ang": 1.537, "bond_order": 0.96, "charge": -0.08, "angle_from_the_leaving_atom": 135}, {"atoms": "Ge2–H13", "group": "H", "length_ang": 1.537, "bond_order": 0.95, "charge": -0.09, "angle_from_the_leaving_atom": 104}], "other_changing_bonds": [{"atoms": "Ge3–H19", "length_ang": 1.916, "bond_order": 0.46}, {"atoms": "F5–H20", "length_ang": 1.387, "bond_order": 0.22}, {"atoms": "O6–H19", "length_ang": 1.18, "bond_order": 0.45}, {"atoms": "O6–H20", "length_ang": 1.053, "bond_order": 0.61}]}, {"point": "the products' complex", "molecules": "Ge₂H₆O + GeH₄ + F⁻ + 3 H₂O", "free_energy_at_25_C_kJ_per_mol": {"ωB97M-V": 65.1, "PBE0-D3(BJ)": 75.7, "r²SCAN-D4": 65.5, "LC-ωPBE-D3(BJ)": 68.3, "ωB97M-V in C-PCM": 73.2}, "energy_without_thermal_terms_by_ωB97M-V_kJ_per_mol": -1.6, "centre": "Ge2", "centre's_charge": 0.69, "centre's_neighbours": [{"atoms": "Ge2–Ge3", "group": "GeH₄, which leaves", "length_ang": 4.588, "bond_order": 0, "charge": 0.38}, {"atoms": "Ge2–Ge1", "group": "GeH₃", "length_ang": 2.435, "bond_order": 0.97, "charge": 0.25}, {"atoms": "Ge2–O6", "group": "OH", "length_ang": 1.826, "bond_order": 0.75, "charge": -0.88, "hydrogen_bonds_accepted": 1}, {"atoms": "Ge2–H12", "group": "H", "length_ang": 1.546, "bond_order": 0.93, "charge": -0.11}, {"atoms": "Ge2–H13", "group": "H", "length_ang": 1.541, "bond_order": 0.94, "charge": -0.1}]}], "barrier": {"at_25_C_kJ_per_mol": {"ωB97M-V": 168.3, "PBE0-D3(BJ)": 165.2, "r²SCAN-D4": 161.9, "LC-ωPBE-D3(BJ)": 181.1, "ωB97M-V in C-PCM": 166.2}, "range_over_the_methods_kJ_per_mol": 19.2, "that_range_as_percent_of_ωB97M-V's_barrier": 11, "by_ωB97M-V_it_runs": "from the separate reactants to saddle 1", "its_parts_by_ωB97M-V_kJ_per_mol": {"energy_in_a_vacuum": 65.7, "the_continuum": 43.8, "zero_point_energy": -5.1, "thermal_enthalpy": -5.2, "minus_T_times_entropy": 69.1}, "the_same_rise_by_the_structures'_B3LYP-D4_kJ_per_mol": 170.8}, "rates": [{"celsius": 25, "barrier_by_ωB97M-V_kJ_per_mol": 168.3, "log10_of_the_rate_per_second_with_1_mol_per_L_of_etchant": {"ωB97M-V": -16.7, "PBE0-D3(BJ)": -16.1, "r²SCAN-D4": -15.6, "LC-ωPBE-D3(BJ)": -18.9, "ωB97M-V in C-PCM": -16.3}, "log10_of_the_dilute_rate_constant_from_the_separate_reactants_by_ωB97M-V_L_per_mol_s": -16.7}, {"celsius": 80, "barrier_by_ωB97M-V_kJ_per_mol": 180.6, "log10_of_the_rate_per_second_with_1_mol_per_L_of_etchant": {"ωB97M-V": -13.8, "PBE0-D3(BJ)": -13.4, "r²SCAN-D4": -12.8, "LC-ωPBE-D3(BJ)": -15.7, "ωB97M-V in C-PCM": -13.5}}], "net_reaction": {"about": "That bond's reaction with the neutral reagent, between separate molecules in the continuum with no explicit water, each at 1 mol/L but for water, which is pure. Against eight measured equilibria, ωB97M-V's net reactions are 28 kJ/mol (109%) too favourable for the four in which HF replaces a borate's OH, and 6 (47%) off on average for the rest.", "smiles": "O + [GeH3][GeH2][GeH3] >> [GeH4] + [OH][GeH2][GeH3]", "free_energy_at_25_C_kJ_per_mol": {"ωB97M-V": 8.3, "PBE0-D3(BJ)": 20.3, "r²SCAN-D4": 10.3, "LC-ωPBE-D3(BJ)": 12.8, "CCSD(T)": 15.0, "ωB97M-V in C-PCM": 9.5}, "energy_without_thermal_terms_by_ωB97M-V_kJ_per_mol": 27.6}, "other_saddles_or_held_points": {"about": "These are the structures' own B3LYP-D4 energies, with no thermal terms, above the reactants' complex. None is on the paths above.", "list": [{"between": ["the products' complex", "an intermediate with the bond broken and a new group on the centre"], "is_a_saddle": true, "energy_kJ_per_mol": 124.6, "changing_bonds_ang": ["Ge–H 1.90", "O–H 1.20"]}, {"between": ["the reactants' complex", "an intermediate with the bond broken and a new group on the centre"], "is_a_saddle": true, "energy_kJ_per_mol": 156.4, "changing_bonds_ang": ["Ge–Ge 2.99", "Ge–O 2.00"]}]}, "starts_in_the_search": 9006, "series": ["Ge–GeH₃, with H or GeH₃ on the centre, in which what changes is the number of GeH₃ groups on the centre", "Ge(GeH₃)–GeH₃, with H or OH on the centre, in which what changes is the number of OH groups on the centre", "Ge(GeH₃)–GeH₃, with H or F on the centre, in which what changes is the number of F groups on the centre", "MH₂ with two M′H₃ groups, one of which leaves, in which what changes is the elements M and M′", "GeH₂(GeH₃)–GeH₃ with each etchant"], "structures_ang": {"the separate cluster": ["Ge 0.078 -1.775 1.013", "Ge -0.942 0.286 0.205", "Ge 0.616 1.564 -1.163", "H 1.325 -1.458 1.865", "H -0.905 -2.591 1.881", "H 0.518 -2.656 -0.175", "H -2.202 -0.053 -0.624", "H -1.400 1.145 1.406", "H -0.028 2.865 -1.689", "H 1.074 0.728 -2.376", "H 1.867 1.945 -0.344"], "the reactants' complex": ["Ge -1.012 -1.545 -2.431", "Ge -1.733 -0.094 -0.613", "Ge -1.171 2.227 -1.083", "O 0.802 -1.664 2.634", "F 1.665 0.646 1.864", "O 1.588 -2.664 0.108", "O 0.072 2.505 2.712", "O 2.179 0.000 -0.581", "H -1.877 -1.271 -3.682", "H -1.162 -3.037 -2.066", "H 0.459 -1.281 -2.808", "H -3.267 -0.215 -0.457", "H -1.102 -0.536 0.723", "H 0.346 2.393 -1.311", "H -1.584 3.158 0.079", "H -1.900 2.706 -2.356", "H 1.117 -0.750 2.370", "H -0.164 -1.604 2.618", "H 1.280 -2.445 1.015", "H 1.812 -1.780 -0.261", "H -0.471 2.774 1.957", "H 0.677 1.796 2.353", "H 1.476 0.373 -1.134", "H 1.970 0.308 0.348"], "held point 1": ["Ge -0.256 1.832 -0.087", "Ge 0.596 -0.129 -1.263", "Ge 3.161 0.456 1.747", "O -2.773 -1.439 -1.362", "F -1.120 1.299 -4.200", "O -0.599 -0.478 -2.647", "O -2.168 -0.976 1.263", "O 0.325 -1.411 2.338", "H -0.389 1.603 1.426", "H 0.674 3.036 -0.333", "H -1.649 2.161 -0.667", "H 1.910 0.113 -2.024", "H 0.637 -1.447 -0.477", "H 3.880 0.649 3.167", "H 3.240 2.009 1.363", "H 4.514 0.070 0.980", "H -2.536 -1.306 -0.409", "H -2.877 -2.397 -1.465", "H -1.437 -0.848 -2.257", "H -0.905 0.555 -3.538", "H -1.249 -1.095 1.610", "H -2.385 -0.051 1.454", "H 0.295 -1.340 3.305", "H 1.113 -0.863 2.076"], "intermediate 1": ["Ge -0.866 0.259 -2.011", "Ge -0.273 -1.898 -1.042", "Ge -3.156 -0.437 1.634", "O 0.113 -0.059 2.153", "F 0.766 2.154 1.683", "O 2.150 2.281 -0.605", "O 1.024 -1.632 0.236", "O 3.073 -0.263 -0.929", "H 0.241 0.710 -2.985", "H -1.022 1.317 -0.907", "H -2.189 0.142 -2.792", "H -1.400 -2.578 -0.248", "H 0.329 -2.879 -2.071", "H -3.633 -0.211 0.123", "H -4.425 0.296 2.284", "H -3.786 -1.905 1.745", "H -0.891 -0.138 2.059", "H 0.448 1.113 1.897", "H 2.849 2.941 -0.486", "H 1.648 2.280 0.245", "H 0.486 -0.666 1.439", "H 1.805 -1.166 -0.160", "H 2.797 0.682 -0.809", "H 3.913 -0.344 -0.454"], "saddle 1": ["Ge -1.148 -3.165 1.283", "Ge 0.771 -1.689 1.543", "Ge -2.510 0.485 -0.110", "O 3.469 1.379 -0.842", "F 1.448 -0.133 -1.750", "O 0.454 -0.182 0.475", "O 0.162 2.155 -2.176", "O 1.142 2.660 0.443", "H -2.386 -2.552 1.959", "H -1.427 -3.378 -0.215", "H -0.826 -4.520 1.942", "H 2.096 -2.232 0.985", "H 0.955 -1.087 2.946", "H -3.490 -0.647 -0.613", "H -2.728 1.527 -1.287", "H -3.440 1.156 0.976", "H 2.806 0.764 -1.240", "H 2.903 1.971 -0.310", "H -0.686 0.056 0.287", "H 0.893 -0.216 -0.482", "H 0.615 1.276 -2.102", "H -0.775 1.960 -2.005", "H 0.938 1.759 0.758", "H 0.766 2.653 -0.465"], "the products' complex": ["Ge 0.975 2.502 1.487", "Ge -1.246 1.526 1.276", "Ge 1.466 -0.002 -2.095", "O -2.585 -0.701 -2.268", "F -2.138 -1.869 -0.002", "O -1.084 -0.247 1.682", "O 1.432 -1.227 1.628", "O 0.208 -3.068 -0.224", "H 1.949 1.889 0.464", "H 1.524 2.247 2.905", "H 0.904 4.025 1.256", "H -2.240 2.114 2.303", "H -1.846 1.624 -0.141", "H 1.217 -1.024 -3.220", "H 2.586 -0.516 -1.175", "H 1.897 1.340 -2.715", "H -1.772 -0.208 -2.451", "H -2.410 -1.147 -1.391", "H 0.181 0.201 -1.284", "H -1.540 -0.847 1.016", "H 1.942 -0.628 1.062", "H 0.528 -0.816 1.676", "H -0.692 -2.653 -0.173", "H 0.744 -2.517 0.383"]}, "run_times": ["search by a learned potential (OrbMol-v2) plus a model of solvation (24 atoms): 652 s on 32 vCPUs (Intel Xeon).", "convergence of saddles, with the descents to their ends, by B3LYP-D4 in C-PCM water, in PySCF, 8 runs (24 atoms): 71 to 3,025 s each on 8 vCPUs (AMD EPYC, Intel Xeon).", "relaxation of the lowest candidates by B3LYP-D4 in C-PCM water, in PySCF, 3 runs (24 atoms): 431 to 576 s each on 8 vCPUs (AMD EPYC, Intel Xeon).", "vibrations by B3LYP-D4 in C-PCM water, in PySCF, 5 runs (24 atoms): 671 to 934 s each on 16 vCPUs (AMD EPYC, Intel Xeon).", "def2-TZVPD single points in PySCF, in four functionals in SMD water, and in ωB97M-V also in C-PCM and a vacuum, 11 runs (3 to 24 atoms): 18 to 1,230 s each on 4 vCPUs (AMD EPYC, Intel Xeon).", "search by a learned potential (OrbMol-v2) plus a model of solvation, 2 runs (11 to 13 atoms): 83 to 417 s each on 16 vCPUs (AMD EPYC).", "relaxation of the lowest candidates by B3LYP-D4 in C-PCM water, in PySCF, 5 runs (3 to 13 atoms): 17 to 125 s each on 4 vCPUs (AMD EPYC).", "vibrations by B3LYP-D4 in C-PCM water, in PySCF, 5 runs (3 to 13 atoms): 7 to 227 s each on 4 vCPUs (AMD EPYC).", "search by a learned potential (OrbMol-v2) plus a model of solvation, 3 runs (3 to 9 atoms): 10 to 26 s each on 4 vCPUs (AMD EPYC)."]}